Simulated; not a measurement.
{"formula": "ScHfNiIr", "space_group": "F-43m", "property": "plasma frequency and Fermi velocity", "method": {"name": "r²SCAN", "program": "The DFT code and BoltzTraP2 26.3.1", "known_error": "In our tests on 28 metals, its plasma frequencies missed the measured ones by 13% in the median and were mostly too high, most of all in the magnets Fe and FeSn, at 1.7 and 2.6 times the measured."}, "notes": ["BoltzTraP2 interpolated the bands from 396 irreducible k-points. The sums over the Fermi surface are at 300 K, without spin–orbit coupling, averaged over magnetic domains. The plasma frequency is Drude's, unscreened. All electrons are taken to have one mean free path λ, which isn't calculated. Correlations that make electrons heavier are left out.", "These are the figures of the magnetic order that is given, and can change much with that order."], "caution": "The crystal's structure or ground state is in some doubt; see the notes after the results.", "structure": {"cell": {"a": 6.412}, "sites": [["Sc", "4a", 0, 0, 0], ["Hf", "4b", 0.5, 0.5, 0.5], ["Ni", "4c", 0.25, 0.25, 0.25], ["Ir", "4d", 0.75, 0.75, 0.75]], "relaxed_in": "r²SCAN", "starting_structure": "a calculated one from the Alexandria database"}, "values": {"plasma_frequency_eV": 3.68, "rms_fermi_velocity_1e5_m_per_s": 3.49, "resistivity_times_mean_free_path_1e-16_ohm_m2": 13.8}, "ground_state": {"method": "r²SCAN", "program": "dft", "energy_above_hull_meV_per_atom": 24, "magnetic_order": "antiferromagnetic", "kind_of_order_is_decided_in_this_method": false}, "notes_on_the_results": {"notes": ["On their own k-mesh, these sums have 0.70 states per eV and atom at the Fermi level.", "The remaining notes are on the crystal's structure and ground state.", "The magnetic order is undecided, since the lowest states are too close to rank with confidence. Only some starts reach its moments, and DFT often gives such a metal moments that the real one lacks, so this one's may not be real."]}, "run_times": {"this_property": ["r²SCAN single point with band energies, 5 runs (8 atoms, 1,728 k-points, spin-polarised): from 30 s (bands at 58 k-points) to 52 s (bands at 396 k-points) on 16 vCPUs (AMD EPYC), summing to 3.6 min.", "BoltzTraP2, band interpolation and Boltzmann transport, 3 runs (8 atoms, 10 bands): from 6 s (58 irreducible k-points) to 10 s (396 irreducible k-points) on 4 vCPUs (AMD EPYC), summing to 22 s.", "Together these used 59 vCPU-minutes."]}}